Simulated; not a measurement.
{"formula": "RbCdSnBr6", "space_group": "P-31c", "property": "relaxed structure and formation energy", "method": {"name": "r²SCAN+rVV10", "program": "dft"}, "notes": ["A learned potential took the relaxation's first steps, and DFT finished it. No distortion of lower symmetry was looked for, except any that an order of spins or orbitals brings, so the crystal may be unstable against one.", "The values with spin–orbit coupling rest on a further run, with no atom moved and the spins started along c. All the others leave it out.", "The hull is built from a list of measured and predicted phases of these elements, in the same method. Most of those were relaxed by a learned potential and then loosely by DFT, which in a few left the potential's cell as it was.", "The formation energy is relative to bcc Rb, hcp Cd, grey Sn and solid Br₂.", "Our list of phases has no other structure of this formula, so none was compared.", "Its gap is called direct or indirect in the zone of the magnetic cell, which is twice as large as the crystal's primitive cell and folds its bands.", "r²SCAN+rVV10 can choose the wrong magnetic order, or give one to a crystal that really has none."], "caution": "Some of these results are doubtful; see the notes after them.", "values": {"formation_energy_eV_per_atom": -1.087, "energy_above_hull_meV_per_atom": 100, "cohesive_energy_eV_per_atom": 2.7, "band_gap_eV": 0.35, "gap_is_direct": false, "least_direct_gap_eV": 0.41, "density_g_per_cm3": 4.06, "volume_Å3_per_atom": 36.15, "magnetic_order": "antiferromagnetic", "kind_of_order_is_decided_in_this_method": true, "net_moment_μB_per_formula_unit": 0.0, "formation_energy_with_spin_orbit_eV_per_atom": -1.082, "band_gap_with_spin_orbit_eV": 0.35, "dimensions_of_bonding": 3, "is_polar": false, "nearest_neighbours_Å": {"Cd–Br": 2.78, "Sn–Br": 2.78, "Rb–Br": 3.36}, "neighbours": {"Rb": "6 Br at 3.36 Å [RbBr₆ octahedron, angles 87 to 93°]", "Cd": "6 Br at 2.78 Å [CdBr₆ octahedron, angles 84 to 98°]", "Sn": "6 Br at 2.78 Å [SnBr₆ octahedron, angles 84 to 98°]", "Br": "1 Cd at 2.78 Å, 1 Sn at 2.78 Å (Cd–Br–Sn 96°) and 1 Rb at 3.36 Å"}, "lowest_mixture_of_other_formulas": [{"formula": "Rb2SnBr6", "space_group": "Fm-3m", "share_of_atoms": 0.5, "formation_energy_eV_per_atom": -1.399, "structure_is_from": "the Materials Project"}, {"formula": "CdBr2", "space_group": "P6_3mc", "share_of_atoms": 0.333, "formation_energy_eV_per_atom": -1.048, "structure_is_from": "the Materials Project"}, {"formula": "SnBr2", "space_group": "Pnma", "share_of_atoms": 0.167, "formation_energy_eV_per_atom": -0.832, "structure_is_from": "the Materials Project"}], "energy_above_that_mixture_meV_per_atom": 100}, "structure": {"cell": {"a": 7.163, "c": 14.647}, "sites": [["Rb", "2b", 0, 0, 0], ["Cd", "2c", "1/3", "2/3", 0.25], ["Sn", "2d", "2/3", "1/3", 0.25], ["Br", "12i", 0.0008, 0.3736, 0.1394]], "relaxed_in": "r²SCAN+rVV10", "before_relaxation": {"source": "a calculated one from the Alexandria database", "space_group": "P-31c", "cell": {"a": 7.319, "c": 15.243}, "sites": [["Rb", "2b", 0, 0, 0], ["Cd", "2c", "1/3", "2/3", 0.25], ["Sn", "2d", "2/3", "1/3", 0.25], ["Br", "12i", 0.0006, 0.3764, 0.1426]]}}, "notes_on_the_results": {"notes": ["Through its 6 Br, Cd shares edges with 3 Sn. Through its 6 Br, Sn shares edges with 3 Cd. That count leaves out Rb.", "The spins lie 7.2 Å or more apart and hardly couple, so they would be paramagnetic at all but the lowest temperatures.", "In r²SCAN+rVV10, a gap as narrow as this crystal's is often half the real one, or less.", "By the formula's charges, its Sn has a partly filled s shell, so in the real crystal those ions may split into two valences, and have no moments. In our tests the lowest forms of BaBiO₃, SrBiO₃ and BiO₂ had two Bi sites and no moments."], "on_the_method": {"known_error": "On compounds with a large volume per atom in our tests, it missed measured formation enthalpies by 0.06 eV per atom and volumes by 1.7% on average. Its competing phases and elements may have used any of our builds. Put on one zero, their energies agreed within 0.13 meV per atom in nine of ten, but about one magnetic run in fifty ended in another state."}}, "run_times": {"relaxation_and_ground_state": ["The learned potential PET-MAD, first guess at the structure, which DFT may not use (18 atoms): 14 s on 4 vCPUs (Intel Xeon).", "r²SCAN+rVV10 single point, 8 runs (spin-polarised): from 6 s to 32 s (both of those: 36 atoms, 16 k-points, light settings) on 16 vCPUs, summing to 2.9 min.", "r²SCAN+rVV10 single point (18 atoms, 32 k-points, light settings): 28 s on 4 vCPUs (Intel Xeon).", "r²SCAN+rVV10 relaxation, 4 runs (spin-polarised): from 27 s (18 atoms, 108 k-points, 2 steps) to 67 s (36 atoms, 54 k-points, 2 steps) on 16 vCPUs (Intel Xeon), summing to 2.6 min.", "r²SCAN+rVV10 single point with band energies, 3 runs (36 atoms, spin-polarised): from 53 s (12 k-points, bands at 11 k-points) to 3.8 min (54 k-points, bands at 54 k-points) on 16 vCPUs (Intel Xeon), summing to 6.8 min.", "r²SCAN+rVV10+SOC single point with band energies (36 atoms, 12 k-points, bands at 11 k-points): 3.5 min on 16 vCPUs (Intel Xeon).", "Together these used 4.3 vCPU-hours."]}}